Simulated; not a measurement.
{"formula": "Na4CuAuP2", "space_group": "C2/m", "property": "Bader charges", "method": {"name": "r²SCAN, with Bader's analysis of the density", "program": "our DFT code", "known_error": "In our tests on over 100 crystals, our DFT code's and VASP's mean charges of an element differed by 0.01 e in the median, and by about 0.3 e at most, in perchlorates, where our DFT code's match a calculation with all the electrons."}, "notes": ["A Bader charge is not an oxidation state: in a salt it's usually smaller, and in an alloy it also counts how the atoms share the space.", "Our own script averages the atoms' charges, and gives any maximum of the density on a bond between two like atoms of a non-metal or metalloid to those atoms.", "The values leave out spin–orbit coupling."], "structure": {"cell": {"a": 6.937, "b": 8.636, "c": 5.398, "beta": 91.29}, "sites": [["Na", "8j", 0.1442, 0.3247, 0.2511], ["Cu", "2a", 0, 0, 0], ["Au", "2c", 0, 0, 0.5], ["P", "4i", 0.271, 0, 0.2311]], "relaxed_in": "r²SCAN", "starting_structure": "a calculated one from the Open Quantum Materials Database"}, "values": {"mean_charges_e": {"Na": 0.82, "Cu": -0.02, "Au": -0.69, "P": -1.28}, "mean_basin_volumes_Å3": {"Na": 9.9, "Cu": 20.2, "Au": 31.3, "P": 35.3}}, "ground_state": {"method": "r²SCAN", "program": "our DFT code", "energy_above_hull_meV_per_atom": 0, "magnetic_order": "none"}, "notes_on_the_results": {"notes": ["The remaining notes are on the crystal's structure and ground state.", "At its size, the gap in r²SCAN is typically 20 to 40% too narrow, by our tests, and can be under half the real one."]}, "run_times": {"this_property": ["Our DFT code, r²SCAN single point with Bader charges (8 atoms, 240 k-points): 47 s on 4 vCPUs (Intel Xeon)."]}}